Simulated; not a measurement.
{"formula": "SrMg8Ir4", "space_group": "I4/mmm", "property": "plasma frequency and Fermi velocity", "method": {"name": "r²SCAN", "program": "The DFT code and BoltzTraP2 26.3.1", "known_error": "In our tests on 28 metals, its plasma frequencies missed the measured ones by 13% in the median and were mostly too high, most of all in the magnets Fe and FeSn, at 1.7 and 2.6 times the measured."}, "notes": ["BoltzTraP2 interpolated the bands from 1057 irreducible k-points. The sums over the Fermi surface are at 300 K, without spin–orbit coupling. The plasma frequency is Drude's, unscreened. All electrons are taken to have one mean free path λ, which isn't calculated. Correlations that make electrons heavier are left out.", "These are the figures of the magnetic order that is given, and can change much with that order."], "caution": "The crystal's structure or ground state is in some doubt; see the notes after the results.", "values": {"plasma_frequency_eV": 3.64, "rms_fermi_velocity_1e5_m_per_s": 4.22, "resistivity_times_mean_free_path_1e-16_ohm_m2": 17.9, "lowest_plasma_frequency_eV": 3.34, "highest_plasma_frequency_eV": 3.79, "resistivity_times_mean_free_path_along_best_axis_1e-16_ohm_m2": 17.4, "resistivity_times_mean_free_path_along_worst_axis_1e-16_ohm_m2": 19.0}, "structure": {"cell": {"a": 9.252, "c": 5.665}, "sites": [["Sr", "2a", 0, 0, 0], ["Mg", "8i", 0.3319, 0, 0], ["Mg", "8j", 0.2715, 0.5, 0], ["Ir", "8f", 0.25, 0.25, 0.25]], "relaxed_in": "r²SCAN", "starting_structure": "a calculated one from the Alexandria database"}, "ground_state": {"method": "r²SCAN", "program": "dft", "energy_above_hull_meV_per_atom": 36, "magnetic_order": "antiferromagnetic", "kind_of_order_is_decided_in_this_method": false}, "notes_on_the_results": {"notes": ["The plasma frequency is 3.79 eV in the ab plane and 3.34 along c, with a root mean square of 3.64. On their own k-mesh, these sums have 0.53 states per eV and atom at the Fermi level.", "The resistivity times λ is 17.4 × 10⁻¹⁶ Ω m² in the ab plane and 19.0 along c, with a harmonic mean of 17.9.", "The remaining notes are on the crystal's structure and ground state.", "The magnetic order is undecided, since the lowest states are too close to rank with confidence. Only some starts reach its moments, and DFT often gives such a metal moments that the real one lacks, so this one's may not be real.", "Spin–orbit coupling takes the ground state's largest spin moment from 0.20 to 0.10 μB."]}, "run_times": {"this_property": ["r²SCAN single point with band energies, 8 runs (13 atoms, 360 k-points, spin-polarised): from 29 s (bands at 69 k-points) to 55 s (bands at 528 k-points) on 16 vCPUs (AMD EPYC), summing to 6.0 min.", "BoltzTraP2, band interpolation and Boltzmann transport, 4 runs (13 atoms, 22 bands): from 11 s (69 irreducible k-points) to 22 s (1,057 irreducible k-points) on 4 vCPUs (Intel Xeon), summing to 62 s.", "Together these used 1.7 vCPU-hours."]}}